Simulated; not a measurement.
{"what": "The least recoil energy that knocks O off a surface, as in sputtering and in the ion step of plasma atomic layer etching", "surface": "bare bixbyite In₂O₃(111)", "kick": "It's given to the O atom, 50° from the outward normal, towards one azimuth that was drawn at random from those with no atom straight ahead.", "series": "Other records change the material, its ending, the modifier, its coverage, the kicked atoms or the angle.", "method": "Born–Oppenheimer molecular dynamics in plane-wave PAW DFT, with r²SCAN in VASP, a cutoff of 400 eV and no dipole correction. It has Γ alone, Gaussian smearing of 0.08 eV, whose free energy it follows, and the PAW files In_d and O.", "search": "The kicked atoms are given one common velocity, and the rest start still, at 0 K. Velocity Verlet moves them on VASP's forces, with no thermostat and a time step that keeps each move under about 0.1 Å. As bonds stretch, the electrons are solved again from spin-polarised starts, and a lower state is taken. A trial near the threshold then goes back to about where that state became the lower. The energy that it still gains is added to the outward motion of the kicked atoms and their ligands. A trial ends once the leading atom has turned back, or has come clear, with whatever it carries, by 2.5 Å more than the covalent radii's sum and at least 4 Å, or by 0.8 Å less once it's over the whole slab and pulled by under 0.2 eV/Å. One that does neither in 1.6 ps or 700 steps, or that nears the slab's next image, counts as not leaving. One that is clear counts as leaving if it has energy to spare. That is its kinetic energy along the normal, less the binding that remains and the numerical drift of the total energy, of which a hot molecule, or one with atoms that weren't kicked, is charged only its rise's share. The binding comes from the slab and the fragment calculated apart, each neutral and as it stands. Kicks are tried until one that takes it off and one that doesn't lie within 6%. That assumes that a stronger kick never does less, which can fail where the atom runs into others or can take them with it. Where that seemed likely, a weaker kick was tried too.", "limits": "This is one site and one direction, and counts only the first flight. What leaves is taken to be neutral, and the electrons stay in their lowest state that was found. Their total spin is free to change, which a real flight may be too quick for, and would then cost more. There are no vibrations, which would spread the threshold, and no spin–orbit coupling, which would lower it for a heavy open-shell atom. It isn't the ion energy at which sputtering begins, since an ion passes on only part of its energy, and that has to be turned outwards.", "check_against_measurements": "Three thresholds in r²SCAN were checked against electron-beam damage. A threshold's largest part is the energy to free an atom, which was checked by 24 elements' cohesive energies, without zero-point or spin–orbit terms. In r²SCAN those are a mean of 0.36 eV (6%) off, and the differences between elements 0.51 eV (25%), of which 94% have the right sign. The three thresholds meet the marks that were set beforehand, and those differences miss theirs, of 20%. Neither check has a surface of this sort, so it's unchecked.", "slab": "In₄₈O₇₂, over 178 Å². The slab was cut from the bulk crystal, with 3 trilayers, of which the lowest is held. Its back is bare and relaxed. Its lattice is r²SCAN+rVV10's, from our DFT code. Its free atoms were relaxed in r²SCAN in VASP, to a largest force of 0.04 eV/Å.", "the_kicked_atoms": {"about": "In r²SCAN, before the kick. Bonds are judged by distance, up to 1.25 times the covalent radii's sum, but none is counted between a compound's cations, and only one for an H on a non-metal. Bader's charges scatter by about 0.1 e between like atoms.", "kicked_mass_Da": 16.0, "depth_of_the_O_under_the_highest_atom_Å": 0.0, "bonds_to_the_rest_Å": {"O–In": [2.11, 2.16, 2.16]}, "Bader_charges_e": {"the_kicked_O": -1.22, "mean_of_the_atoms_that_hold_it": {"In": 1.9}}, "the_slab's_gap_on_these_k_points_eV": 1.41}, "trials_in_r²SCAN": [{"kick_eV": 7.474, "outcome": "O comes clear, but would fall back", "after_fs": 90, "steps_calculated": 52, "highest_rise_Å": 2.42, "kinetic_energy_along_the_normal_eV": 0.1, "binding_that_remains_eV": 0.15, "spare_eV": -0.06, "gained_by_changes_of_spin_state_eV": 0.03, "drift_of_the_total_energy_%_of_the_kick": 0.1}, {"kick_eV": 7.885, "outcome": "O leaves", "after_fs": 75, "steps_calculated": 49, "highest_rise_Å": 2.47, "kinetic_energy_along_the_normal_eV": 0.26, "binding_that_remains_eV": 0.16, "spare_eV": 0.08, "gained_by_changes_of_spin_state_eV": 0.03, "drift_of_the_total_energy_%_of_the_kick": 0.1}, {"kick_eV": 9.016, "outcome": "O leaves", "after_fs": 59, "steps_calculated": 47, "highest_rise_Å": 2.53, "kinetic_energy_along_the_normal_eV": 0.72, "binding_that_remains_eV": 0.16, "spare_eV": 0.58, "gained_by_changes_of_spin_state_eV": 0.03, "drift_of_the_total_energy_%_of_the_kick": -0.2}, {"kick_eV": 13.46, "outcome": "O leaves", "after_fs": 39, "steps_calculated": 47, "highest_rise_Å": 2.56, "kinetic_energy_along_the_normal_eV": 2.72, "binding_that_remains_eV": 0.16, "spare_eV": 2.53, "gained_by_changes_of_spin_state_eV": 0.05, "drift_of_the_total_energy_%_of_the_kick": 0.2}], "the_slowest_flight_that_left": {"about": "In r²SCAN, after the kick of 7.885 eV. The rise, the kinetic energy and the pull are along the normal, for the centre of mass of the kicked atoms with any ligands that hung on them, less any that have broken away. Their moment is that within the PAW spheres, which hold only part of it.", "columns": ["fs", "rise_Å", "kinetic_energy_eV", "the_cell's_potential_energy_eV", "pull_back_eV_per_Å", "moment_μB"], "rows": [[8.68, 0.52, 2.63, 1.9, 1.84, 0.0], [19.33, 1.05, 1.57, 4.0, 1.73, 0.76], [32.54, 1.54, 0.78, 5.0, 1.41, 1.1], [52.5, 2.04, 0.37, 5.57, 0.42, 1.37]], "hardest_pull_eV_per_Å": 2.55, "at_a_rise_of_Å": 0.82, "as_O_comes_clear": {"angle_from_the_normal_deg": 66, "kinetic_energy_of_its_sideways_motion_eV": 1.28, "kinetic_energy_of_the_slab_eV": 0.93, "largest_move_of_an_atom_of_the_slab_Å": 0.48}}, "tests_of_the_method": {"The frozen removal energy in r²SCAN on a shifted 2×2 mesh": {"eV": 6.28, "difference_eV": 0.32, "difference_%": 5.3}}, "structure": {"about": "In Å, with atoms counted from 0.", "cell": [[14.324, 0.0, 0.0], [-7.162, 12.405, 0.0], [0.0, 0.0, 21.9]], "symbols": ["O", "O", "O", "O", "O", "O", "O", "O", "O", "O", "O", "O", "In", "In", "In", "In", "In", "In", "In", "In", "In", "In", "In", "In", "In", "In", "In", "In", "O", "O", "O", "O", "O", "O", "O", "O", "O", "O", "O", "O", "O", "O", "O", "O", "O", "O", "O", "O", "O", "O", "O", "O", "In", "In", "In", "In", "In", "In", "In", "In", "In", "In", "In", "In", "In", "In", "In", "In", "O", "O", "O", "O", "O", "O", "O", "O", "O", "O", "O", "O", "O", "O", "O", "O", "O", "O", "O", "O", "O", "O", "O", "O", "In", "In", "In", "In", "In", "In", "In", "In", "In", "In", "In", "In", "In", "In", "In", "In", "O", "O", "O", "O", "O", "O", "O", "O", "O", "O", "O", "O"], "positions": [[1.769, 9.211, 2.0], [-0.072, 6.263, 2.0], [-1.705, 9.331, 2.0], [3.417, 6.01, 2.369], [-3.668, 6.436, 2.37], [0.243, 12.359, 2.369], [1.933, 3.287, 2.508], [9.039, 9.083, 2.508], [10.505, 0.03, 2.508], [7.343, 6.12, 2.468], [8.788, 2.981, 2.468], [5.347, 3.3, 2.468], [3.259, 8.071, 2.965], [6.966, 1.944, 2.857], [-1.804, 5.543, 2.966], [5.36, 5.396, 2.857], [9.152, 5.06, 2.857], [-1.462, 11.191, 2.966], [7.268, 8.181, 3.105], [-0.003, 8.268, 2.784], [3.6, 2.203, 3.105], [10.611, 2.016, 3.104], [-3.327, 8.433, 3.094], [0.326, 2.225, 3.333], [1.802, 11.065, 3.093], [-5.4, 11.005, 3.333], [5.066, 11.575, 3.333], [1.517, 5.307, 3.093], [6.798, 10.41, 3.373], [12.776, 1.308, 3.37], [1.904, 0.682, 3.372], [5.116, 0.781, 3.595], [5.277, 7.579, 3.595], [11.084, 4.04, 3.595], [-3.326, 10.585, 3.854], [3.665, 9.989, 3.854], [-0.346, 4.232, 3.854], [-1.633, 7.364, 4.07], [0.03, 10.132, 4.069], [1.596, 7.308, 4.069], [8.806, 5.155, 4.974], [7.219, 2.193, 4.974], [5.448, 5.048, 4.974], [10.514, 1.82, 5.247], [3.475, 2.382, 5.247], [7.485, 8.197, 5.248], [1.976, 11.641, 5.391], [1.927, 4.866, 5.392], [-3.916, 8.295, 5.39], [0.304, 1.986, 5.48], [-5.601, 11.14, 5.48], [5.278, 11.677, 5.481], [10.524, 3.994, 5.772], [6.851, 10.215, 5.864], [5.353, 1.286, 5.773], [12.578, 1.355, 5.865], [2.041, 0.827, 5.864], [5.597, 7.117, 5.773], [-0.011, 4.135, 5.996], [7.155, 4.131, 5.997], [3.575, 10.33, 5.996], [-3.587, 10.336, 5.997], [3.785, 4.271, 6.233], [0.298, 10.454, 6.13], [8.965, 6.983, 6.232], [1.738, 6.913, 6.128], [-2.049, 7.437, 6.13], [8.724, 1.143, 6.231], [-0.311, 6.288, 6.523], [-1.568, 9.527, 6.522], [1.865, 8.992, 6.523], [5.175, 9.021, 6.604], [-1.941, 3.404, 6.605], [-3.248, 12.374, 6.602], [3.797, 6.446, 6.753], [10.844, 5.887, 6.753], [6.835, 0.065, 6.755], [5.51, 3.111, 7.029], [7.099, 6.068, 7.029], [8.863, 3.218, 7.028], [1.632, 0.904, 7.922], [7.125, 10.536, 7.922], [12.722, 0.96, 7.923], [-3.842, 10.097, 8.128], [3.502, 10.678, 8.128], [0.333, 4.03, 8.127], [9.202, 7.487, 8.407], [9.043, 0.688, 8.405], [3.233, 4.227, 8.408], [0.357, 10.262, 8.647], [1.545, 6.961, 8.647], [-1.907, 7.584, 8.645], [-3.835, 12.243, 8.91], [-0.326, 6.044, 8.67], [5.356, 9.602, 8.911], [-1.767, 9.663, 8.67], [2.087, 9.1, 8.67], [-1.526, 2.961, 8.91], [7.052, 0.079, 8.897], [14.322, 0.0, 9.228], [10.727, 6.068, 8.897], [3.704, 6.256, 8.896], [11.059, 0.19, 9.036], [7.353, 6.321, 9.144], [1.795, 2.73, 9.036], [8.958, 2.874, 9.143], [5.17, 3.207, 9.144], [8.624, 9.483, 9.036], [6.976, 2.142, 9.546], [5.528, 5.29, 9.546], [8.978, 4.97, 9.545], [-1.932, 4.981, 9.51], [-1.884, 11.585, 9.51], [3.812, 8.242, 9.51], [10.9, 2.254, 9.641], [3.662, 1.835, 9.642], [6.918, 8.313, 9.642], [5.387, 11.458, 10.011], [0.066, 2.008, 10.01], [-5.457, 11.343, 10.009]], "held_atoms": [0, 1, 2, 3, 4, 5, 6, 7, 8, 9, 10, 11, 12, 13, 14, 15, 16, 17, 18, 19, 20, 21, 22, 23, 24, 25, 26, 27, 28, 29, 30, 31, 32, 33, 34, 35, 36, 37, 38, 39], "kicked_atoms": [117], "direction_of_the_kick": [-0.005, -0.766, 0.643], "moves_of_over_0.2_Å_by_the_end_of_the_trial_at_7.885_eV": {"O 81": [-0.18, 0.05, 0.2], "O 84": [0.18, 0.0, 0.45], "In 94": [0.01, -0.21, 0.08], "O 117": [-0.09, -3.58, 2.47]}}, "run_times": ["r²SCAN relaxation in VASP (120 atoms): 1,227 s on 32 vCPUs (AMD EPYC).", "single point in VASP (r²SCAN), 8 runs (119 to 120 atoms): 359 to 1,148 s each on 32 vCPUs (AMD EPYC, Intel Xeon).", "single points of a free atom or molecule in VASP, in several spin states (r²SCAN) (1 atoms): 37 s on 16 vCPUs (AMD EPYC).", "a leg of a r²SCAN trajectory in VASP, 19 runs (120 atoms): 1,147 to 6,996 s each on 32 vCPUs (AMD EPYC, Intel Xeon).", "single points in VASP (r²SCAN, r²SCAN+rVV10, PBEsol, RPBE), 2 runs (119 to 120 atoms): 337 to 405 s each on 32 vCPUs (AMD EPYC).", "single points of a free atom or molecule in VASP, in several spin states (r²SCAN, r²SCAN+rVV10, PBEsol, RPBE) (1 atoms): 45 s on 16 vCPUs (AMD EPYC).", "r²SCAN single point in VASP, with Bader's charges by critic2 (120 atoms): 187 s on 32 vCPUs (AMD EPYC).", "single points in VASP (r²SCAN, HSE06), 2 runs (119 to 120 atoms): 1,295 to 1,973 s each on 32 vCPUs (AMD EPYC, Intel Xeon).", "single points of a free atom or molecule in VASP, in several spin states (r²SCAN, HSE06) (1 atoms): 55 s on 16 vCPUs (AMD EPYC)."]}